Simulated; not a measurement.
{"formula": "TlCdVBr6", "space_group": "C2", "property": "magnetic ordering temperature, exchange couplings and magnons", "method": {"name": "r²SCAN+U+rVV10 (U = 1 eV on V) fit to collinear orders' energies, with a classical Monte Carlo", "program": "The DFT code and UppASD 6.0.2", "known_error": "On oxides and fluorides with a U it was mostly too low, and came within a quarter of the measured ordering temperature for 7 of 9 in our first test but only 1 of 11 in a second, where it gave 0.1 to 2 times the measured one, and it was far too high for a ferromagnetic iodide."}, "notes": ["The couplings are from the energies of collinear orders, with the relaxed crystal held. 10 runs were made, in cells of up to 36 atoms. The k-meshes have 8 to 24 points.", "The Curie–Weiss temperature is much rougher than an ordering temperature, and can have the wrong sign where couplings compete.", "With the same couplings, quantum spins S would have mean-field and Curie–Weiss temperatures (S + 1)/S times as large as these classical ones.", "With a U the couplings and magnons may still be too strong. Classical spins order too low, which can hide that in the temperature.", "The values leave out spin–orbit coupling.", "The remaining notes are on the crystal's structure and ground state.", "In our tests on five chlorides and bromides, the gap in r²SCAN with a U was up to 1.5 eV too narrow.", "r²SCAN+U+rVV10 can choose the wrong magnetic order, or give one to a crystal that really has none.", "With a U, an order of the d orbitals can distort a crystal far more than it really does."], "caution": "Some of these results are doubtful; see the notes after them.", "structure": {"cell": {"a": 6.933, "b": 11.998, "c": 6.909, "beta": 90.75}, "sites": [["Tl", "2a", 0, 0, 0], ["Cd", "2b", 0, 0.3322, 0.5], ["V", "2b", 0, 0.6676, 0.5], ["Br", "4c", 0.1212, 0.5101, 0.7225], ["Br", "4c", 0.1705, 0.806, 0.7207], ["Br", "4c", 0.2021, 0.179, 0.718]], "relaxed_in": "r²SCAN+U+rVV10 (U = 1 eV on V)", "starting_structure": "a calculated one from the Alexandria database"}, "values": {"neel_temperature_K": null}, "ground_state": {"method": "r²SCAN+U+rVV10", "program": "dft", "energy_above_hull_meV_per_atom": 50, "magnetic_order": "antiferromagnetic"}, "notes_on_the_results": {"notes": ["The fit is too poor for any of the figures below to be given as a value. Such a misfit comes from couplings of more than two spins, from orbitals that are filled differently in different orders, or from longer couplings than could be fitted.", "They are fitted to E = −Σ J e·e over pairs of unit vectors, so a positive J favours parallel spins. There are 3 couplings, out to 6.9 Å, which take in those of longer bonds. Of the couplings, 1 is too small to tell from none, and taken as none. The fit misses the energies by 0.10 meV per spin, where those energies span 0.95 meV per spin. The spins are V 2.0 μB, by the orders' net moments.", "The chief couplings in meV, each with the first atom's number of such neighbours and how their spins lie: V–V −0.12 (2 at 6.91 Å, opposed), −0.13 (4 at 6.93 Å, opposed).", "All of one atom's couplings add up to: V +0.77 meV. In such a sum each counts as positive where it favours this order. In the model, parallel spins lie 0.77 meV per spin above this order, with the structure held.", "In the model this order is stable against every small turn, so no spiral, canting or other order lies lower.", "In a classical Monte Carlo (UppASD) it orders at 2.2 K, against 3.0 K in mean field. The Curie–Weiss temperature is −3.0 K for these classical spins.", "Magnons, by UppASD's linear spin-wave theory without anisotropy: their band is 0.77 meV wide, and long waves travel at 0.58 km/s in the fastest direction and 0.34 in the slowest.", "The remaining notes are on the crystal's structure and ground state.", "The crystal's relaxation began in space group P312 with 9 atoms in the primitive cell, and didn't keep that symmetry."]}, "run_times": {"this_property": ["r²SCAN+U+rVV10 single point, 10 runs (spin-polarised): from 19 s (18 atoms, 24 k-points) to 58 s (36 atoms, 12 k-points) on 16 vCPUs (Intel Xeon), summing to 6.3 min.", "UppASD, classical Heisenberg Monte Carlo temperature scan with the model's ground state and spin waves (2 spins and 6 couplings per cell, supercells of some thousands of spins): 28 s on 16 vCPUs (AMD EPYC).", "Together these used 1.8 vCPU-hours."]}}